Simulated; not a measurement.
{"formula": "HgGaAlSe2S2", "space_group": "C2", "property": "orbital make-up of the electronic states", "method": {"name": "r²SCAN+rVV10, with Löwdin's projections of the states", "program": "our DFT code", "known_error": "In our tests on 61 crystals, our DFT code and VASP agreed within 0.05 eV on a centre and 1 point on a share nine times in ten, but another choice of orbitals often changes a share by 10 to 60% of itself, and typically moves a centre by 0.1 eV, or by 0.3 for an early metal's d and 0.7 for a metal's p."}, "notes": ["Our DFT code projects the states on free atoms' orbitals, made orthogonal by Löwdin's method, and our own script averages over energy, so counts and shares are approximate.", "A shell's centre is the mean energy of the middle 80% of its filled states, over all its element's atoms, and its marks are the means around their 10% and 90% points. Its count includes its share of the bonds, so a formally empty shell has one too.", "Energies are from the valence-band top, and states are counted down to −17 eV. A shell may have gaps between its marks, so its centre is a mean and needn't be a level. Weight in a distant band can pull a mark far out, and the centre too.", "The shares of the highest filled and the lowest empty state are means over any states that are degenerate with them. Those within 0.3 eV can differ, since a flatter band nearby can outweigh that state.", "These states are calculated without spin–orbit coupling, which would split Hg 5d and Se 4p.", "The remaining notes are on the crystal's structure and ground state.", "The gap in r²SCAN+rVV10 is typically 20 to 30% too narrow, by our tests."], "caution": "Some of these results are doubtful; see the notes after them.", "structure": {"cell": {"a": 7.913, "b": 10.413, "c": 5.618, "beta": 133.74}, "sites": [["Hg", "2a", 0, 0, 0], ["Ga", "2a", 0, 0.5031, 0], ["Al", "2b", 0, 0.7436, 0.5], ["Se", "4c", 0.2194, 0.358, 0.4617], ["S", "4c", 0.2215, 0.6371, 0.9852]], "relaxed_in": "r²SCAN+rVV10", "starting_structure": "a calculated one from the Open Quantum Materials Database"}, "values": {"filled_shells": {"Hg 5d": {"electrons_per_atom": 9.9, "centre_eV": -6.15, "lower_mark_eV": -6.5, "upper_mark_eV": -4.6}, "Ga 4s": {"electrons_per_atom": 1.0, "centre_eV": -7.26, "lower_mark_eV": -13.2, "upper_mark_eV": -3.9}, "Ga 4p": {"electrons_per_atom": 1.7, "centre_eV": null, "lower_mark_eV": null, "upper_mark_eV": -1.4}, "Al 3p": {"electrons_per_atom": 1.7, "centre_eV": null, "lower_mark_eV": null, "upper_mark_eV": -1.5}, "Se 4p": {"electrons_per_atom": 4.6, "centre_eV": -2.04, "lower_mark_eV": -5.3, "upper_mark_eV": -0.4}, "S 3p": {"electrons_per_atom": 4.7, "centre_eV": -2.42, "lower_mark_eV": -5.6, "upper_mark_eV": -0.5}}, "shares_within_0.3_eV_of_the_valence_band_top_percent": {"Se 4p": 54, "S 3p": 37, "Hg 5d": 3, "Ga 4p": 1, "Al 3p": 1, "the rest": 4}, "shares_within_0.3_eV_of_the_conduction_band_bottom_percent": {"Se 4p": 17, "Ga 4s": 12, "S 3p": 12, "Ga 4p": 1, "the rest": 57}, "shares_of_the_highest_filled_state_percent": {"Se 4p": 55, "S 3p": 36, "Hg 5d": 4, "Ga 4p": 1, "Al 3p": 1, "the rest": 4}, "shares_of_the_lowest_empty_state_percent": {"Se 4p": 15, "Ga 4s": 14, "S 3p": 10, "the rest": 60}}, "ground_state": {"method": "r²SCAN+rVV10", "program": "our DFT code", "energy_above_hull_meV_per_atom": 31, "magnetic_order": "none"}, "notes_on_the_results": {"notes": ["Part of Ga 4p lies far down, among the s bands, which pull its lower mark down to −12.6 eV, and can pull its centre too, which comes out at −5.70 eV, so neither is given as a value.", "Part of Al 3p lies far down, among the s bands, which pull its lower mark down to −12.7 eV, and can pull its centre too, which comes out at −5.95 eV, so neither is given as a value.", "The rest of the states lies in shells that aren't named, such as most elements' outer s, or in no orbital, as between the atoms. At the conduction-band bottom it is so large that the named shells are a poor description. Most metals' empty p shells aren't projected on, so their neighbours' counts and shares take in part of that weight."]}, "run_times": {"this_property": ["Our DFT code, r²SCAN+rVV10 single point with density of states (7 atoms, 5×5×5 k-mesh, 11×11×11 k-mesh for the density of states): 45 s on 16 vCPUs (Intel Xeon)."]}}